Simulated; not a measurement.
{"formula": "Ca2NF", "space_group": "Fd-3m", "property": "point defect", "of": {"defect": "interstitial Ca"}, "method": {"name": "HSE06 supercell at one k-point, with the atoms held where r²SCAN left them after a search in PBEsol, and corrected for its size", "program": "VASP 6.6.1, with our DFT code for the band gap and the permittivities, and pydefect 0.10.1 for the correction", "known_error": "This sort of defect wasn't checked systematically, but donors' levels deeper than 0.1 eV were 0.3 eV from measured ones on average, and anion vacancies' 0.5 eV."}, "notes": ["VASP then ran HSE06 on six of the defect's structures and on the perfect cell, with the atoms held. Those are the states that were stable in r²SCAN or might become so, and the hybrid hasn't tested any other charge. The valence-band top is the perfect cell's highest level, moved by r²SCAN's step from its k-point to the true top, and the gap of 3.0 eV is HSE06's by our DFT code.", "Only its likeliest places were calculated, so a lower one may have been missed.", "The remaining notes are on the crystal's structure and ground state.", "The gap in r²SCAN is typically 20 to 30% too narrow, by our tests."], "caution": "Some of these results are doubtful; see the notes after them.", "values": {"stable_charges": null, "transition_levels": null}, "structure": {"origin_choice": 2, "cell": {"a": 9.93}, "sites": [["Ca", "32e", 0.2396, 0.2396, 0.2396], ["N", "16c", 0, 0, 0], ["F", "16d", 0.5, 0.5, 0.5]], "relaxed_in": "r²SCAN", "starting_structure": "a calculated one from the Open Quantum Materials Database"}, "ground_state": {"method": "r²SCAN", "program": "our DFT code", "energy_above_hull_meV_per_atom": 0, "magnetic_order": "none"}, "notes_on_the_results": {"notes": ["Charges from +2 to −4 were calculated, in a supercell of 64 atoms whose images lie 9.9 Å apart. There, at one mean-value k-point, away from Γ, VASP relaxed 19 defect structures with PBEsol, and then, with r²SCAN, the best at each charge that the defect held. A relaxation stops, often at its first step in the second functional, once it is predicted to gain under 4 meV more in the first or 8 meV in the second, and that gain is counted. One that runs out of steps may have up to 50 meV left. The size correction (after Kumagai and Oba) uses a static permittivity of 17.0.", "Its levels in HSE06 aren't settled, since not every run finished soundly.", "Counting from the valence-band top, the study from r²SCAN's energies, in the same gap, has (+2/−1) unsettled at 1.57 eV. Not all of that study's levels are settled.", "These further numbers aren't settled. By HSE06's own states, at +2, +1, −1, −2 and −3, (+2/−1) lies 1.46 eV below the conduction-band bottom.", "Another form of this crystal is 4 meV per atom lower, so this one may be unstable to a distortion that this supercell can't hold."]}, "run_times": {"this_property": ["Our DFT code, r²SCAN single point (16 atoms, 4×4×4 k-mesh): 9 s on 4 vCPUs (AMD EPYC).", "Our DFT code, HSE06 single point (16 atoms, 4×4×4 k-mesh): 20 s on 16 vCPUs (AMD EPYC).", "Our DFT code, r²SCAN single point with band energies (16 atoms, 4×4×4 k-mesh, bands at 4 k-points): 9 s on 4 vCPUs (AMD EPYC).", "Our DFT code, r²SCAN DFPT Γ-point phonons, permittivity and Born charges with their ground state (16 atoms, 4×4×4 k-mesh, further k-points of its own for the field's response): 19 s on 16 vCPUs (AMD EPYC).", "pydefect, finite-size charge corrections, 30 runs: 2 to 3 s each on 4 vCPUs, summing to 63 s.", "Its runs, timed or not, include those on the perfect crystal, and the semilocal search for the defect's structures."]}}